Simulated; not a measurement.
{"material": "amorphous B₅₄Si₄₆ oxynitride with 25% N", "nominal_atomic_percent": {"B": 21.28, "N": 15.15, "O": 45.45, "Si": 18.13}, "how_its_cells_were_made": "The learned potential PET-MAD-S 1.6 cooled 6 melts of about 99 atoms (starting temperature 3500 to 4400 K) at 96 to 120 K/ps, with its pressure corrected to DFT's, to 45% of their starting temperature, and then to 300 K in a few ps. VASP, in r²SCAN+rVV10 without spin, then relaxed each glass's atoms and volume at 0 K. Springs kept the hot anions from pairing. So fast a quench leaves more disorder than a real glass has, and the composition may really crystallise or unmix.", "caution": "Some of these results are doubtful; see the notes after them.", "cells": 6, "density": {"method": "The volume that VASP's r²SCAN+rVV10 gave after the learned potential's quench.", "known_error": "It was 4% from the measured density (root mean square) in 45 oxide glasses and dense films.", "g_per_cm3": 2.16}, "thermal_conductivity": {"method": "Calculated by the harmonic theory of Allen and Feldman, in r²SCAN+rVV10 without spin, by our plane-wave PAW DFT code. That relaxed each cell's atoms again at its volume, to 0.003 eV/Å, and found its force constants by perturbation theory, at 500 eV and Γ. They were interpolated to 4×4×4 wavevectors, with the long-ranged forces of the Born charges. A mode's diffusivity sums its couplings to the others by the heat flux, and we gave that sum's delta function a Gaussian's standard deviation of 1.9 to 2 meV, which is four spacings of the lower half of the modes. The modes have Bose–Einstein statistics, and the structure is frozen at every temperature. Anharmonicity, the long free paths of sound waves, any electrons' heat and a film's interfaces are left out.", "known_error": "It usually reads low, and it failed its check on films. For about 55 bulk oxide glasses at room temperature, it gave a median 0.8 of the measured value, and 0.65 to 1.1 for eight in ten. About a quarter of those were measured as diffusivities, which we multiplied by our own heat capacities. For 19 oxide and nitride films the median was 0.8 too, but that range was 0.5 to 1.6, and it predicted the changes between one laboratory's films no better than assuming none. In–Zn and In–Ga–Zn oxides read 0.45 to 0.75, and no oxide of Hf or Zr could be checked. Other temperatures are nearly unchecked, and the cold values can be much lower still, as Si₃N₄'s was at 100 K.", "numerical_tests": "In tests on three to fourteen oxide cells each, other k-points, a higher cutoff or HSE06 moved the value at 300 K by under 2%. Twice the atoms moved Al₂O₃'s by 2%, and SiO₂'s by −1 ± 8%. VASP's force constants, with our own sum, agreed within 3% in two cells.", "at_300_k_w_per_m_k": 0.803, "its_standard_error_over_the_cells": 0.01, "by_cell_at_300_k_w_per_m_k": {"1": 0.802, "2": 0.784, "3": 0.77, "4": 0.852, "5": 0.825, "6": 0.784}, "thermal_diffusivity_at_300_k_mm2_per_s": 0.467, "by_temperature_w_per_m_k": {"100 K": 0.366, "150 K": 0.522, "200 K": 0.64, "250 K": 0.731, "300 K": 0.803, "400 K": 0.908, "500 K": 0.979, "600 K": 1.03}}, "minimum_thermal_conductivity": {"method": "Cahill and Pohl's formula, for comparison, with the speeds of sound from Voigt's averages of VASP's r²SCAN+rVV10 elastic constants. For those a learned potential proposed how the ions follow a strain.", "known_error": "For about 75 oxides and nitrides, the value at 300 K was a median 1.0 times the measured one, and 0.7 to 1.6 for eight in ten. Such cells' Young's moduli average about a fifth under the measured ones, so the speeds are probably a tenth low.", "longitudinal_and_transverse_speeds_km_per_s": [6.03, 3.54], "at_300_k_w_per_m_k": 1.1, "at_high_temperature_w_per_m_k": 1.3}, "thermodynamics": {"method": "Our harmonic sums over the same r²SCAN+rVV10 modes of our DFT code, at constant volume.", "known_error": "They weren't checked against measurements. They leave out anharmonicity, expansion, the glass transition and the configurational entropy.", "heat_capacity_j_per_g_k": {"100 K": 0.27, "150 K": 0.425, "200 K": 0.564, "250 K": 0.687, "300 K": 0.794, "400 K": 0.966, "500 K": 1.09, "600 K": 1.18}, "vibrational_entropy_at_300_k_j_per_k_and_mole_of_atoms": 12.3, "zero_point_energy_mev_per_atom": 120.0}, "vibrations": {"method": "Our sums over the same harmonic r²SCAN+rVV10 modes and Allen–Feldman diffusivities of our DFT code, with the cells pooled. A participation ratio is 1 where all atoms share a mode's energy equally.", "known_error": "They weren't checked against measurements. In four cells of various glasses, VASP's wavenumbers agreed within about 5 cm⁻¹ (root mean square). So small a cell describes the lowest band poorly, and overstates a localised mode's participation ratio.", "columns": ["per cent of the modes", "their mean diffusivity in mm²/s", "per cent of the conductivity at 300 K", "their mean participation ratio at Γ", "per cent of the infrared intensity at Γ, by the Born charges of every cell"], "by_wavenumber_per_cm": {"0 to 100": [5.3, 0.774, 16.3, 0.38, 0.0], "100 to 200": [10.2, 0.622, 24.4, 0.42, 0.1], "200 to 300": [9.5, 0.564, 19.0, 0.42, 0.5], "300 to 400": [10.1, 0.471, 15.1, 0.43, 2.0], "400 to 500": [9.5, 0.36, 9.5, 0.4, 4.0], "500 to 600": [7.1, 0.294, 4.8, 0.36, 3.1], "600 to 700": [8.4, 0.267, 4.2, 0.26, 3.3], "700 to 800": [6.2, 0.279, 2.6, 0.32, 3.9], "800 to 900": [5.5, 0.234, 1.5, 0.26, 7.3], "900 to 1000": [5.1, 0.151, 0.7, 0.2, 8.2], "1000 to 1100": [5.4, 0.156, 0.6, 0.17, 12.4], "1100 to 1200": [4.5, 0.162, 0.4, 0.16, 11.0], "1200 to 1300": [4.2, 0.204, 0.3, 0.14, 17.8], "1300 to 1400": [4.4, 0.326, 0.4, 0.16, 13.7], "1400 to 1500": [3.1, 0.31, 0.2, 0.13, 7.5], "1500 to 1600": [0.7, 0.09, 0.0, 0.05, 1.2], "1600 to 1700": [0.1, 0.043, 0.0, 0.02, 0.3], "1800 to 1900": [0.1, 0.027, 0.0, 0.02, 0.3], "1900 to 2000": [0.4, 0.086, 0.0, 0.03, 2.1], "2000 to 2100": [0.2, 0.037, 0.0, 0.02, 1.3]}}, "dielectric_response": {"method": "Perturbation theory in r²SCAN+rVV10 by our DFT code, on a shifted 2×2×2 mesh, with the ions' part from the harmonic modes at Γ. One soft mode can dominate that part in a cell, so these are medians over every cell.", "known_error": "These weren't themselves checked against measurements. In 356 oxide cells both constants were a median 2% above those of a method in VASP, whose static constant erred by about 25% against measured oxides. That one was 1.6 to 1.8 times too high for five of nine films with much La or Zr, and only 0.4 to 0.6 of the four highest measured constants, those of Nb₂O₅, SrTa₂O₆, LaLuO₃ and a bismuth borate.", "electronic_dielectric_constant": 2.48, "static_dielectric_constant": 4.3, "mean_born_charges_e": {"B": 2.13, "N": -1.91, "O": -1.66, "Si": 3.24}}, "notes_on_the_results": {"caution": ["In these cells, as last relaxed in r²SCAN+rVV10 by our DFT code, boron has only two neighbours within 2 Å at 13 of 126 sites. The learned potential's fast quench often leaves such atoms, which a real glass needn't have. In r²SCAN+rVV10, cells with them typically have a harmonic mode at 1,800 to 2,100 cm⁻¹, which cells without them lack."]}, "run_times": ["r²SCAN+rVV10 relaxation, perturbation theory with a field and Allen–Feldman sums in our DFT code, 6 runs (99 atoms): 322 to 376 s each on 16 vCPUs (AMD EPYC)."]}